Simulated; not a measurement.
{"formula": "BiMg2O2(AsO4)", "space_group": "Cmcm", "property": "spin–orbit splittings at the band edges", "method": {"name": "r²SCAN with spin–orbit coupling", "program": "dft", "known_error": "In our tests on 11 semiconductors with no atom heavier than tellurium, r²SCAN's split-off energies were typically 5% under the measured ones (in Carrier and Wei, arXiv:cond-mat/0403409), while its gaps are usually too narrow, and its spin splittings have had only one test against measurement (Sakano et al., arXiv:1205.3005)."}, "notes": ["The bands, and so the gap, were made self-consistent with spin–orbit coupling, with no atom moved.", "The crystal has an inversion, which with time reversal keeps every level twofold, so no band's spins are split.", "Coordinates of k are in the reciprocal axes of the conventional cell.", "The remaining notes are on the crystal's structure and ground state.", "With spin–orbit coupling a gap in r²SCAN is usually too narrow, so it needn't be nearer the real one than the gap without."], "structure": {"cell": {"a": 7.894, "b": 12.277, "c": 5.399}, "sites": [["Bi", "4c", 0, 0.0931, 0.25], ["Mg", "8g", 0.1952, 0.4081, 0.25], ["As", "4c", 0, 0.6982, 0.25], ["O", "8e", 0.1695, 0, 0], ["O", "8f", 0, 0.3825, 0.0051], ["O", "8g", 0.1759, 0.7729, 0.25]], "relaxed_in": "r²SCAN", "starting_structure": "a calculated one from the Materials Project"}, "values": {"r²SCAN_gap_without_the_coupling_eV": 4.08, "r²SCAN_gap_with_the_coupling_eV": 3.68, "valence_top_at": "near k = (0.46, 0, 0)", "conduction_bottom_at": "near k = (0.55, 0.01, 0)", "valence_spin_splitting_meV": 0, "valence_spin_splitting_coefficient_α_eV_Å": 0, "conduction_spin_splitting_meV": 0, "conduction_spin_splitting_coefficient_α_eV_Å": 0}, "ground_state": {"method": "r²SCAN", "program": "dft", "energy_above_hull_meV_per_atom": 12, "magnetic_order": "none"}, "notes_on_the_results": {"notes": ["Without the coupling, neither edge is a threefold level that lies clear of the other bands, so no split-off energy is given.", "The remaining notes are on the crystal's structure and ground state.", "Without spin–orbit coupling, a wide gap in r²SCAN of an oxide of Bi is typically within about 10% of the measured edge of absorption."]}, "run_times": {"this_property": ["r²SCAN+SOC single point with band energies (20 atoms, 48 k-points, with a search for the band edges over many further k-points): 4.2 min on 16 vCPUs (AMD EPYC)."]}}